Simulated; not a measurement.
{"formula": "Y2MnRh4P3", "space_group": "P-4m2", "property": "orbital make-up of the electronic states", "method": {"name": "r²SCAN, with Löwdin's projections of the states", "program": "our DFT code", "known_error": "In our tests on 61 crystals, our DFT code and VASP agreed within 0.05 eV on a centre and 1 point on a share nine times in ten, but another choice of orbitals often changes a share by 10 to 60% of itself, and typically moves a centre by 0.1 eV, or by 0.3 for an early metal's d and 0.7 for a metal's p."}, "notes": ["Our DFT code projects the states on free atoms' orbitals, made orthogonal by Löwdin's method, and our own script averages over energy, so counts and shares are approximate.", "A shell's centre is the mean energy of the middle 80% of its filled states, over all its element's atoms, and its marks are the means around their 10% and 90% points. Its count includes its share of the bonds, so a formally empty shell has one too.", "Energies are from the Fermi level, and states are counted down to −12 eV, or −17 for Y 4d and P 3p. A shell may have gaps between its marks, so its centre is a mean and needn't be a level. Weight in a distant band can pull a mark far out, and the centre too.", "Densities of states are of both spins, and are converged to about 5%, except beside narrow peaks and in dips. Those at the Fermi level are averaged over about 0.1 eV, so beside a steep edge they take in its tail.", "The rest of the states lies in shells that aren't named, such as most elements' outer s, or in no orbital, as between the atoms. Most metals' empty p shells aren't projected on, so their neighbours' counts and shares take in part of that weight.", "The d shell of Y is wide enough to take in part of the neighbours' states, so its weight in the filled states and at the Fermi level can be too high.", "The remaining notes are on the crystal's structure and ground state.", "r²SCAN can give a metal moments that are too large, or that the real one lacks, and can choose the wrong order."], "structure": {"cell": {"a": 4.013, "c": 9.968}, "sites": [["Y", "2g", 0, 0.5, 0.2542], ["Mn", "1a", 0, 0, 0], ["Rh", "1c", 0.5, 0.5, 0.5], ["Rh", "1d", 0, 0, 0.5], ["Rh", "2g", 0, 0.5, 0.8655], ["P", "1b", 0.5, 0.5, 0], ["P", "2g", 0, 0.5, 0.6373]], "relaxed_in": "r²SCAN", "starting_structure": "a calculated one from the Alexandria database"}, "values": {"filled_shells": {"Y 4d": {"electrons_per_atom": 2.1, "centre_eV": -3.04, "lower_mark_eV": null, "upper_mark_eV": -0.5}, "Mn 3d": {"electrons_per_atom": 5.6, "centre_eV": -3.0, "lower_mark_eV": -5.0, "upper_mark_eV": -1.1}, "Rh 4d": {"electrons_per_atom": 8.3, "centre_eV": -3.47, "lower_mark_eV": -5.8, "upper_mark_eV": -1.5}, "P 3p": {"electrons_per_atom": 3.6, "centre_eV": -4.94, "lower_mark_eV": -6.7, "upper_mark_eV": -1.2}}, "states_at_the_fermi_level_per_eV_per_atom": 0.47, "mean_states_per_eV_per_atom_in_ranges_from_the_fermi_level": {"−1.5 to 0 eV": 0.49, "−0.3 to 0 eV": 0.39, "0 to 0.3 eV": 0.53, "0 to 1.5 eV": 0.5}, "shares_at_the_fermi_level_percent": {"Rh 4d": 34, "Y 4d": 27, "P 3p": 14, "Mn 3d": 10, "the rest": 14}, "states_at_the_fermi_level_per_eV_per_atom_of_its_element": {"Y 4d": 0.63, "Mn 3d": 0.48, "Rh 4d": 0.41, "P 3p": 0.23}}, "ground_state": {"method": "r²SCAN", "program": "our DFT code", "energy_above_hull_meV_per_atom": 44, "magnetic_order": "antiferromagnetic"}, "notes_on_the_results": {"notes": ["Part of Y 4d lies far down, among the s bands, which pull its lower mark down to −8.4 eV, so that isn't given as a value.", "Within 1.5 eV of the Fermi level the density of states, per eV and atom and averaged over about 0.1 eV, is highest (0.77) at the lower end of that range. Within 1.5 eV of the Fermi level it is lowest (0.26) at −0.40 eV."]}, "run_times": {"this_property": ["Our DFT code, r²SCAN single point with density of states (20 atoms, 144 k-points, 1,008-point k-mesh for the density of states, spin-polarised): 3.1 min on 16 vCPUs (AMD EPYC)."]}}